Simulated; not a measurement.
{"formula": "La3BeCrS7", "space_group": "P6_3", "property": "refractive index and optical absorption", "method": {"name": "r²SCAN by independent particles, moved to HSE06's gap, without excitons, local fields, phonons or spin–orbit coupling", "program": "dft", "known_error": "We have no test on magnets, and in our tests on 54 other crystals with direct gaps over 1.2 eV, it missed the refractive index measured below the gap by 3% on average."}, "notes": ["In a magnet one shift for all transitions is crude, and those within an ion's own shell, which colour many such crystals, are missing. r²SCAN misplaces the f levels of La, so the transitions from or to them are unreliable.", "HSE06 can open a false gap in a magnetic chalcogenide, pnictide or intermetallic compound of V, Cr, Fe, Co or Ni that is really a metal, or make a real gap far too wide: in one of our tests three times the measured one.", "The onsets share the error of HSE06's gap. In our tests on 44 magnetic insulators of 3d metals, HSE06 missed the measured gap, mostly an edge of absorption, by 0.7 eV on average, and was usually too wide.", "The remaining notes are on the crystal's structure and ground state.", "r²SCAN can choose the wrong magnetic order, or give one to a crystal that really has none."], "caution": "The crystal's structure or ground state is in some doubt; see the notes after the results.", "values": {"refractive_index_at_long_wavelengths": 2.57, "electronic_permittivity": 6.61, "refractive_index_at_589_nm": 2.83, "refractive_index_at_589_nm_by_polarisation": {"across c": 2.8, "along c": 2.89}, "birefringence_at_long_wavelengths": 0.03, "birefringence_at_589_nm": 0.093, "abbe_number": null, "onset_of_direct_absorption_at_1_per_μm_eV": 2.24, "onset_above_band_gap_eV": 0.08, "onset_of_direct_absorption_at_10_per_μm_eV": 3.08, "direct_absorption_at_589_nm_per_μm": 0, "efficiency_of_an_ideal_solar_cell_0.5_μm_thick_by_direct_absorption_percent": 17.1}, "structure": {"cell": {"a": 10.161, "c": 6.004}, "sites": [["La", "6c", 0.1422, 0.3907, 0], ["Be", "2b", "1/3", "2/3", 0.4135], ["Cr", "2a", 0, 0, 0.3019], ["S", "2b", "1/3", "2/3", 0.7632], ["S", "6c", 0.0794, 0.2153, 0.5557], ["S", "6c", 0.1117, 0.5914, 0.2857]], "relaxed_in": "r²SCAN", "starting_structure": "a calculated one from the Materials Project"}, "ground_state": {"method": "r²SCAN", "program": "dft", "energy_above_hull_meV_per_atom": 25, "magnetic_order": "antiferromagnetic"}, "notes_on_the_results": {"notes": ["Every transition is moved up by 0.64 eV, which makes the least direct gap 2.18 eV, as in HSE06. That is also its band gap, to within 0.02 eV.", "The transition across r²SCAN's least direct gap, at Γ, is weak: its Kane energy 2|p|²/m is 0.18 eV, as a mean over polarisations (0.26 across c and 0.00 along c). That is summed over the 2 transitions within about 0.03 eV of the lowest. The first transition at that point whose mean Kane energy is 1 eV or more lies 1.77 eV higher.", "The polarisations' onsets lie close together: their spread, from where one reaches 1 per μm to where all do, is 0.01 eV.", "Up to 9 eV, the mean ε₂, smoothed, has peaks of 8.2 at 4.8 eV and 8.0 at 7.3 eV.", "The mean index rises by 0.2012 from 656 to 486 nm, for an Abbe number of 9.1, which doesn't count, since the crystal absorbs at or near those wavelengths.", "Sunlight (AM1.5G) offers 11.3 mA/cm² above the band gap of 2.16 eV, of which a film 500 nm thick on a mirror, with no reflection at its front, absorbs 10.0. With only the radiative loss of a perfect absorber with that gap, a film's efficiency would be 17.1%.", "The remaining notes are on the crystal's structure and ground state.", "Without a U, the gap in r²SCAN of a compound with moments on an open d shell can be several times too narrow."]}, "run_times": {"this_property": ["HSE06 single point with band energies (24 atoms, 16 k-points, bands at 1 k-point, spin-polarised): 74 s on 16 vCPUs (AMD EPYC).", "r²SCAN single point with independent-particle optics, 2 runs (24 atoms, 96 k-points, spin-polarised): 2.1 min (1 k-point for the optics, 122 empty bands) and 56 min (182 empty bands) on 16 vCPUs (AMD EPYC).", "Together these used 16 vCPU-hours."]}}